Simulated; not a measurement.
{"formula": "NbV2Ga4", "space_group": "I4/mmm", "property": "relaxed structure and formation energy", "method": {"name": "r²SCAN", "program": "dft", "known_error": "On magnetic metals in our tests, it missed measured formation enthalpies by 0.08 eV per atom and volumes by 2% on average. Its competing phases and elements may have used any of our builds. Put on one zero, their energies agreed within 0.13 meV per atom in nine of ten, but about one magnetic run in fifty ended in another state."}, "notes": ["A learned potential took the relaxation's first steps, and DFT finished it. No distortion of lower symmetry was looked for, except any that an order of spins or orbitals brings, so the crystal may be unstable against one.", "The hull is built from a list of measured and predicted phases of these elements, in the same method. Most of those were relaxed by a learned potential and then loosely by DFT, which in a few left the potential's cell as it was.", "In our tests the cohesive energies of 22 transition metals missed by 0.4 eV per atom on average, and a compound carries its elements' errors in proportion.", "The states at the Fermi level are averaged over about 0.1 eV.", "The formation energy is relative to bcc Nb, bcc V and α-Ga.", "Our list of phases has no other structure of this formula, so none was compared."], "caution": "Some of these results are doubtful; see the notes after them.", "structure": {"cell": {"a": 6.37, "c": 5.167}, "sites": [["Nb", "2a", 0, 0, 0], ["V", "4d", 0, 0.5, 0.25], ["Ga", "8h", 0.3016, 0.3016, 0]], "relaxed_in": "r²SCAN", "before_relaxation": {"source": "a calculated one from the Alexandria database", "space_group": "I4/mmm", "cell": {"a": 6.399, "c": 5.15}, "sites": [["Nb", "2a", 0, 0, 0], ["V", "4d", 0, 0.5, 0.25], ["Ga", "8h", 0.301, 0.301, 0]]}}, "values": {"formation_energy_eV_per_atom": -0.345, "energy_above_hull_meV_per_atom": 0, "cohesive_energy_eV_per_atom": 4.22, "band_gap_eV": 0.0, "states_at_fermi_level_per_eV_per_atom": 0.43, "unenhanced_sommerfeld_coefficient_mJ_per_K2_per_mol_of_atoms": 1.01, "density_g_per_cm3": 7.5, "volume_Å3_per_atom": 14.98, "magnetic_order": "antiferromagnetic", "kind_of_order_is_decided_in_this_method": true, "net_moment_μB_per_formula_unit": 0.0, "dimensions_of_bonding": 3, "is_polar": false, "nearest_neighbours_Å": {"Ga–Ga": 2.53, "V–V": 2.58, "Nb–Ga": 2.72}, "neighbours": {"Nb": "12 Ga (4 at 2.72 and 8 at 3.14 Å) and 8 V at 3.44 Å", "V": "2 V at 2.58 Å, 8 Ga at 2.64 Å and 4 Nb at 3.44 Å", "Ga": "4 Ga (2 at 2.53 and 2 at 2.75 Å), 4 V at 2.64 Å and 3 Nb (1 at 2.72 and 2 at 3.14 Å)"}, "lowest_mixture_of_other_formulas": [{"formula": "V2Ga5", "space_group": "P4/mbm", "share_of_atoms": 0.444, "formation_energy_eV_per_atom": -0.305, "structure_is_from": "the Materials Project"}, {"formula": "VGa", "space_group": "P4/mmm", "share_of_atoms": 0.318, "formation_energy_eV_per_atom": -0.301, "structure_is_by_analogy": true}, {"formula": "Nb3Ga2", "space_group": "P4/mbm", "share_of_atoms": 0.238, "formation_energy_eV_per_atom": -0.449, "structure_is_from": "the Materials Project"}], "energy_above_that_mixture_meV_per_atom": -7}, "notes_on_the_results": {"notes": ["Only some starts reach its moments, and DFT often gives such a metal moments that the real one lacks, so this one's may not be real."]}, "run_times": {"relaxation_and_ground_state": ["The learned potential PET-OMat, first guess at the structure, which DFT may not use (7 atoms): 17 s on 4 vCPUs (AMD EPYC).", "r²SCAN single point, 10 runs: from 6 s (7 atoms, 8×8×8 k-mesh, light settings) to 33 s (14 atoms, 256 k-points, spin-polarised, light settings) on 4 vCPUs (AMD EPYC), summing to 2.7 min.", "r²SCAN single point, 5 runs (14 atoms, spin-polarised): from 12 s to 24 s (both of those: 256 k-points, light settings) on 16 vCPUs (AMD EPYC), summing to 89 s.", "r²SCAN relaxation, 5 runs (spin-polarised): from 10 s (7 atoms, 7×7×7 k-mesh, 5 steps) to 19 s (14 atoms, 180 k-points, 7 steps) on 16 vCPUs (AMD EPYC), summing to 60 s.", "r²SCAN single point with band energies (14 atoms, 432 k-points, bands at 126 k-points, spin-polarised): 28 s on 16 vCPUs (AMD EPYC).", "Together these used 59 vCPU-minutes."]}}